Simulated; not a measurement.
{"formula": "PbY2IrO8", "space_group": "Cmmm", "property": "band gap", "method": {"name": "HSE06, without phonons or spin–orbit coupling", "program": "The DFT code (and the DFT code for the ground state's spin–orbit coupling)", "known_error": "In our one test on a magnet of a 4d or 5d metal HSE06's gap was about 2 eV wider than the measured one, and in 44 magnetic insulators of 3d metals it missed by 0.7 eV on average."}, "notes": ["HSE06 with spin–orbit coupling isn't set up here for magnets.", "Spin–orbit coupling, which is left out, may change this gap.", "An atomic sphere holds only a third to three quarters of a 4d or 5d ion's spin.", "Coordinates of k are in the reciprocal axes of the conventional cell.", "The remaining notes are on the crystal's structure and ground state.", "The ground state's two gaps alone don't show whether spin–orbit coupling has inverted the bands.", "Without a U, r²SCAN can turn an insulating oxide or halide with moments into a metal.", "The magnetic orders were compared without spin–orbit coupling, which is strong on Ir, and can change which is lowest.", "r²SCAN can give a metal moments that are too large, or that the real one lacks, and can choose the wrong order."], "caution": "Some of these results are doubtful; see the notes after them.", "structure": {"cell": {"a": 6.905, "b": 7.073, "c": 6.771}, "sites": [["Pb", "2a", 0, 0, 0], ["Y", "4l", 0, 0.5, 0.2515], ["Ir", "2d", 0, 0, 0.5], ["O", "4g", 0.3039, 0, 0], ["O", "4h", 0.2701, 0, 0.5], ["O", "8n", 0, 0.1817, 0.2829]], "relaxed_in": "r²SCAN", "starting_structure": "a calculated one from the Alexandria database"}, "values": {"band_gap_eV": 0.8, "gap_type": "direct", "valence_top_at": "zone-boundary point k = (0, 0, 0.5)", "conduction_bottom_at": "zone-boundary point k = (0, 0, 0.5)", "least_direct_gap_eV": 0.8, "band_gap_with_spin_orbit_eV": null, "sizes_of_the_largest_moments_within_atomic_spheres_μB": {"Ir": 0.44}}, "ground_state": {"method": "r²SCAN", "program": "The DFT code, and the DFT code for spin–orbit coupling, in r²SCAN's locally collinear form", "energy_above_hull_meV_per_atom": 82, "band_gap_eV": 0.0, "band_gap_with_spin_orbit_eV": 0.14, "magnetic_order": "ferromagnetic", "kind_of_order_is_decided_in_this_method": false}, "notes_on_the_results": {"notes": ["Both edges belong to the majority spin.", "HSE06 can hold up moments and open a false gap in a compound of a 4d or 5d metal that is really a metal, as many ruthenates and molybdates are.", "The structure was relaxed as a metal's, since r²SCAN leaves it no gap.", "The remaining notes are on the crystal's structure and ground state.", "The magnetic order is undecided, since the lowest states are too close to rank with confidence.", "Spin–orbit coupling takes the ground state's largest spin moment from 0.43 to 0.16 μB.", "The run with the coupling has a gap of 0.14 eV, and the ground state has none without it, where one under 0.05 eV counts as none.", "With spin–orbit coupling, Ir's spin density can point many ways within each atom, and r²SCAN has no unique form for that. The run with it takes the locally collinear form, which follows the spin's direction at each point. The gap and Ir's spin can depend strongly on that choice, and on the code. The projected form, which is the DFT code's default and takes only the spin along one axis, tends to give narrower gaps, and the multicollinear form wider ones. None is known to be the most accurate."]}, "run_times": {"this_property": ["HSE06 single point with band energies, 3 runs (12 atoms, 108 k-points, spin-polarised): from 56 s (bands at 13 k-points) to 83 s (bands at 4 k-points) on 16 vCPUs (Intel Xeon), summing to 3.5 min.", "PBEsol+U single point, 6 runs (12 atoms, 3×3×3 k-mesh, spin-polarised): 8 to 14 s each on 4 vCPUs (Intel Xeon), summing to 67 s.", "PBEsol+U search for the lowest filling of the orbitals (12 atoms, 3×3×3 k-mesh, spin-polarised, light settings): 55 s on 4 vCPUs (Intel Xeon).", "Together these used 63 vCPU-minutes."]}}